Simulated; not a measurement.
{"formula": "Ge3TeSe2", "space_group": "P3m1", "property": "electric field gradients and quadrupole couplings", "method": {"name": "r²SCAN+rVV10", "program": "dft", "known_error": "In our tests on 74 crystals, 83 quadrupole couplings of various elements lay typically 10% from the measured ones, and within 25% four times in five, though small ones can be far off."}, "notes": ["The gradients are for atoms at rest. Vzz is the tensor's principal value of largest size. A coupling is the size of eQVzz/h, for the isotope's tabulated quadrupole moment Q (Stone, IAEA, INDC(NDS)-0833, 2021). A site's number counts its element's sites in the structure's order.", "Spin–orbit coupling is left out, which can move the gradients at and beside Te. In our tests it moved some heavy elements' by next to nothing, and Bi's in Bi₂Se₃ by over half.", "The remaining notes are on the crystal's structure and ground state.", "Without spin–orbit coupling, a narrow gap in r²SCAN+rVV10 of a compound of Sb, Te, Hg or Tl can be too wide as well as too narrow.", "With spin–orbit coupling a gap in r²SCAN+rVV10 is usually too narrow, so it needn't be nearer the real one than the gap without."], "structure": {"cell": {"a": 4.007, "c": 10.456}, "sites": [["Ge", "1a", 0, 0, 0], ["Ge", "1b", "1/3", "2/3", 0.323], ["Ge", "1c", "2/3", "1/3", 0.6801], ["Te", "1a", 0, 0, 0.4702], ["Se", "1b", "1/3", "2/3", 0.8038], ["Se", "1c", "2/3", "1/3", 0.1246]], "relaxed_in": "r²SCAN+rVV10", "starting_structure": "a calculated one from the Open Quantum Materials Database"}, "values": {"sites": {"Ge1": {"Vzz_1e21_V_per_m2": -1.69, "asymmetry": 0.0, "Vzz_axis": "along c", "isotope": "73Ge", "quadrupole_coupling_size_MHz": 8.03, "highest_NQR_line_MHz": 1.34}, "Ge2": {"Vzz_1e21_V_per_m2": -1.26, "asymmetry": 0.0, "Vzz_axis": "along c", "isotope": "73Ge", "quadrupole_coupling_size_MHz": 5.96, "highest_NQR_line_MHz": 0.993}, "Ge3": {"Vzz_1e21_V_per_m2": -2.36, "asymmetry": 0.0, "Vzz_axis": "along c", "isotope": "73Ge", "quadrupole_coupling_size_MHz": 11.2, "highest_NQR_line_MHz": 1.86}, "Te": {"Vzz_1e21_V_per_m2": 1.72, "asymmetry": 0.0}, "Se1": {"Vzz_1e21_V_per_m2": -6.37, "asymmetry": 0.0}, "Se2": {"Vzz_1e21_V_per_m2": -5.89, "asymmetry": 0.0}}}, "ground_state": {"method": "r²SCAN+rVV10", "program": "dft", "energy_above_hull_meV_per_atom": 55, "magnetic_order": "none"}, "notes_on_the_results": {"notes": ["By Löwdin's projections, Ge1's p orbital along the axis of Vzz holds 0.70 electrons, and the two across it 0.64 each on average; Ge2's p orbital along the axis of Vzz holds 0.76 electrons, and the two across it 0.70 each on average; Ge3's p orbital along the axis of Vzz holds 0.73 electrons, and the two across it 0.67 each on average. These counts move charge from anions to cations, so they compare only between sites with like neighbours, and to about 0.03 electron. In our tests an imbalance of under 0.2 electron followed the gradient poorly."]}, "run_times": {"this_property": ["r²SCAN+rVV10 single point with electric field gradients (6 atoms, 243 k-points): 11 s on 4 vCPUs (AMD EPYC).", "r²SCAN+rVV10 single point (6 atoms, 243 k-points): 13 s on 4 vCPUs (Intel Xeon).", "Together these used 96 vCPU-seconds."]}}